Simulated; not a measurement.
{"series": "The ions of ZrF₂₋ₙ(NMe2)ₙ, in the gas", "what_changes": "the number of F ligands that NMe2 replaces, n", "about": "These values are gathered from the members' own records, and the series may have further members that aren't given here. A pair of members is compared in the methods that have both. The methods disagree on it if two put it in opposite orders, each by more than any stated margin, and it's otherwise too close to tell if one is within that margin. Signs are counted likewise. A percentage is null where the mean size is within the margin. Agreement between methods doesn't show that they're right.", "quantities": [{"quantity": "the vertical ionisation energy, in eV", "methods_and_checks": ["Single points in PySCF, in a triple-zeta basis with diffuse functions (quadruple zeta for CCSD(T)), on ωB97X-D3(BJ) structures, with a shared spin–orbit shift and, unless the value is vertical, zero-point energy. A member may never have been made. The check that follows covers only the members that are marked as within it. On 24 measured vertical ionisation energies of transition metals' compounds (d⁰ and d¹⁰ halides and oxides, metallocenes and two carbonyls), ωB97M-V is off by a mean of 0.22 eV (2.3%), which passes the limit of 5% that was set beforehand, as do its trends."], "members": [{"member": "ZrF(NMe2)", "note": "The methods disagree on the spin of ZrF(NMe2): the singlet is lower in ωB97M-V, by up to 0.04 eV. The relaxed ZrF(NMe2) is taken as the triplet in every method.", "ωB97M-V": 6.21, "PBE0-D3(BJ)": 6.35, "r²SCAN-D4": 6.36, "B2GP-PLYP-D3(BJ)": 6.29, "CCSD(T)": 6.36}, {"member": "Zr(NMe2)2", "note": "The methods disagree on the spin of Zr(NMe2)2: the triplet is lower in r²SCAN-D4, by up to 0.03 eV. The relaxed Zr(NMe2)2 is taken as the singlet in every method. In ωB97M-V, Zr(NMe2)2 is a mixture of spins (⟨S²⟩ is 0.52, against 0.00 for a pure singlet), and no energy is corrected for that.", "ωB97M-V": 5.64, "PBE0-D3(BJ)": 5.56, "r²SCAN-D4": 5.54, "B2GP-PLYP-D3(BJ)": 5.6, "CCSD(T)": 5.65}], "agreement": {"margin": 0.05, "all methods": {"on_each_member's_sign": {"agree": 2, "disagree": 0}, "on_each_pair's_order": {"agree": 1, "disagree": 0}}, "PBE0-D3(BJ) against ωB97M-V": {"on_each_member's_sign": {"agree": 2, "disagree": 0}, "on_each_pair's_order": {"agree": 1, "disagree": 0}, "mean_difference": 0.03, "mean_absolute_difference_as_percent_of_the_mean_size": 1.9, "mean_absolute_difference_in_changes_between_members_as_percent_of_their_mean_size": 38.6}, "r²SCAN-D4 against ωB97M-V": {"on_each_member's_sign": {"agree": 2, "disagree": 0}, "on_each_pair's_order": {"agree": 1, "disagree": 0}, "mean_difference": 0.025, "mean_absolute_difference_as_percent_of_the_mean_size": 2.1, "mean_absolute_difference_in_changes_between_members_as_percent_of_their_mean_size": 43.9}, "B2GP-PLYP-D3(BJ) against ωB97M-V": {"on_each_member's_sign": {"agree": 2, "disagree": 0}, "on_each_pair's_order": {"agree": 1, "disagree": 0}, "mean_difference": 0.02, "mean_absolute_difference_as_percent_of_the_mean_size": 1.0, "mean_absolute_difference_in_changes_between_members_as_percent_of_their_mean_size": 21.1}, "CCSD(T) against ωB97M-V": {"on_each_member's_sign": {"agree": 2, "disagree": 0}, "on_each_pair's_order": {"agree": 1, "disagree": 0}, "mean_difference": 0.08, "mean_absolute_difference_as_percent_of_the_mean_size": 1.4, "mean_absolute_difference_in_changes_between_members_as_percent_of_their_mean_size": 24.6}}}, {"quantity": "the adiabatic ionisation energy, in eV", "methods_and_checks": ["Single points in PySCF, in a triple-zeta basis with diffuse functions (quadruple zeta for CCSD(T)), on ωB97X-D3(BJ) structures, with a shared spin–orbit shift and, unless the value is vertical, zero-point energy. A member may never have been made. Each ion has the lowest form that any start reached. Other isomers weren't searched for, and may lie lower. The check that follows covers only the members that are marked as within it. On 23 measured adiabatic ionisation energies of transition metals' compounds (small oxides, carbonyls, Cp compounds and three monofluorides), ωB97M-V is off by a mean of 0.22 eV (2.9%), which passes the limit of 5% that was set beforehand, as do its trends."], "members": [{"member": "ZrF(NMe2)", "note": "The methods disagree on the spin of ZrF(NMe2): the singlet is lower in ωB97M-V, by up to 0.04 eV. The relaxed ZrF(NMe2) is taken as the triplet in every method.", "ωB97M-V": 6.0, "PBE0-D3(BJ)": 6.08, "r²SCAN-D4": 6.05, "B2GP-PLYP-D3(BJ)": 6.01, "CCSD(T)": 6.04}, {"member": "Zr(NMe2)2", "note": "The methods disagree on the spin of Zr(NMe2)2: the triplet is lower in r²SCAN-D4, by up to 0.03 eV. The relaxed Zr(NMe2)2 is taken as the singlet in every method. In ωB97M-V, Zr(NMe2)2 is a mixture of spins (⟨S²⟩ is 0.52, against 0.00 for a pure singlet), and no energy is corrected for that.", "ωB97M-V": 5.49, "PBE0-D3(BJ)": 5.41, "r²SCAN-D4": 5.42, "B2GP-PLYP-D3(BJ)": 5.33, "CCSD(T)": 5.48}], "agreement": {"margin": 0.05, "all methods": {"on_each_member's_sign": {"agree": 2, "disagree": 0}, "on_each_pair's_order": {"agree": 1, "disagree": 0}}, "PBE0-D3(BJ) against ωB97M-V": {"on_each_member's_sign": {"agree": 2, "disagree": 0}, "on_each_pair's_order": {"agree": 1, "disagree": 0}, "mean_difference": 0.0, "mean_absolute_difference_as_percent_of_the_mean_size": 1.4, "mean_absolute_difference_in_changes_between_members_as_percent_of_their_mean_size": 31.4}, "r²SCAN-D4 against ωB97M-V": {"on_each_member's_sign": {"agree": 2, "disagree": 0}, "on_each_pair's_order": {"agree": 1, "disagree": 0}, "mean_difference": -0.01, "mean_absolute_difference_as_percent_of_the_mean_size": 1.0, "mean_absolute_difference_in_changes_between_members_as_percent_of_their_mean_size": 23.5}, "B2GP-PLYP-D3(BJ) against ωB97M-V": {"on_each_member's_sign": {"agree": 2, "disagree": 0}, "on_each_pair's_order": {"agree": 1, "disagree": 0}, "mean_difference": -0.075, "mean_absolute_difference_as_percent_of_the_mean_size": 1.5, "mean_absolute_difference_in_changes_between_members_as_percent_of_their_mean_size": 33.3}, "CCSD(T) against ωB97M-V": {"on_each_member's_sign": {"agree": 2, "disagree": 0}, "on_each_pair's_order": {"agree": 1, "disagree": 0}, "mean_difference": 0.015, "mean_absolute_difference_as_percent_of_the_mean_size": 0.4, "mean_absolute_difference_in_changes_between_members_as_percent_of_their_mean_size": 9.8}}}, {"quantity": "the adiabatic electron affinity, in eV", "methods_and_checks": ["Single points in PySCF, in a triple-zeta basis with diffuse functions (quadruple zeta for CCSD(T)), on ωB97X-D3(BJ) structures, with a shared spin–orbit shift and, unless the value is vertical, zero-point energy. A member may never have been made. Each ion has the lowest form that any start reached. Other isomers weren't searched for, and may lie lower. The check that follows covers only the members that are marked as within it. On 36 measured adiabatic electron affinities of transition metals' compounds (mostly oxides and carbonyls, with only two halides), ωB97M-V is off by a mean of 0.20 eV (9.8%), which passes the limit of 12% that was set beforehand, as do its trends."], "members": [{"member": "ZrF(NMe2)", "note": "The methods disagree on the spin of ZrF(NMe2): the singlet is lower in ωB97M-V, by up to 0.04 eV. The relaxed ZrF(NMe2) is taken as the triplet in every method.", "ωB97M-V": 0.77, "PBE0-D3(BJ)": 0.58, "r²SCAN-D4": 0.56, "B2GP-PLYP-D3(BJ)": 0.7, "CCSD(T)": 0.86}, {"member": "Zr(NMe2)2", "note": "The methods disagree on the spin of Zr(NMe2)2: the triplet is lower in r²SCAN-D4, by up to 0.03 eV. The relaxed Zr(NMe2)2 is taken as the singlet in every method. In ωB97M-V, Zr(NMe2)2 is a mixture of spins (⟨S²⟩ is 0.52, against 0.00 for a pure singlet), and no energy is corrected for that. Its own record has more doubts.", "ωB97M-V": 0.36, "PBE0-D3(BJ)": 0.32, "r²SCAN-D4": 0.31, "B2GP-PLYP-D3(BJ)": 0.32, "CCSD(T)": 0.45}], "agreement": {"margin": 0.05, "all methods": {"on_each_member's_sign": {"agree": 2, "disagree": 0}, "on_each_pair's_order": {"agree": 1, "disagree": 0}}, "PBE0-D3(BJ) against ωB97M-V": {"on_each_member's_sign": {"agree": 2, "disagree": 0}, "on_each_pair's_order": {"agree": 1, "disagree": 0}, "mean_difference": -0.115, "mean_absolute_difference_as_percent_of_the_mean_size": 20.4, "mean_absolute_difference_in_changes_between_members_as_percent_of_their_mean_size": 36.6}, "r²SCAN-D4 against ωB97M-V": {"on_each_member's_sign": {"agree": 2, "disagree": 0}, "on_each_pair's_order": {"agree": 1, "disagree": 0}, "mean_difference": -0.13, "mean_absolute_difference_as_percent_of_the_mean_size": 23.0, "mean_absolute_difference_in_changes_between_members_as_percent_of_their_mean_size": 39.0}, "B2GP-PLYP-D3(BJ) against ωB97M-V": {"on_each_member's_sign": {"agree": 2, "disagree": 0}, "on_each_pair's_order": {"agree": 1, "disagree": 0}, "mean_difference": -0.055, "mean_absolute_difference_as_percent_of_the_mean_size": 9.7, "mean_absolute_difference_in_changes_between_members_as_percent_of_their_mean_size": 7.3}, "CCSD(T) against ωB97M-V": {"on_each_member's_sign": {"agree": 2, "disagree": 0}, "on_each_pair's_order": {"agree": 1, "disagree": 0}, "mean_difference": 0.09, "mean_absolute_difference_as_percent_of_the_mean_size": 15.9, "mean_absolute_difference_in_changes_between_members_as_percent_of_their_mean_size": 0.0}}}, {"quantity": "the peak of the total cross section for ionisation by electrons, in Å²", "methods_and_checks": ["The binary-encounter-Bethe (BEB) model, on PySCF's Hartree–Fock orbitals with its threshold moved to DFT's ionisation energy, or on G₀W₀'s levels from ωB97X-D3(BJ). Both have core potentials beyond Ne. On 1 measured peak cross section of a transition metal's compound, BEB on Hartree–Fock's levels is off by 0.30 Å² (2.0%), but that is too few to judge."], "members": [{"member": "ZrF(NMe2)", "note": "The methods disagree on the spin of ZrF(NMe2): the singlet is lower in ωB97M-V, by up to 0.04 eV. The relaxed ZrF(NMe2) is taken as the triplet in every method.", "BEB on Hartree–Fock's levels": 13.4, "BEB on G₀W₀'s levels": 15.5}, {"member": "Zr(NMe2)2", "note": "The methods disagree on the spin of Zr(NMe2)2: the triplet is lower in r²SCAN-D4, by up to 0.03 eV. The relaxed Zr(NMe2)2 is taken as the singlet in every method. In ωB97M-V, Zr(NMe2)2 is a mixture of spins (⟨S²⟩ is 0.52, against 0.00 for a pure singlet), and no energy is corrected for that.", "BEB on Hartree–Fock's levels": 21.1, "BEB on G₀W₀'s levels": 24.6}], "agreement": {"BEB on G₀W₀'s levels against BEB on Hartree–Fock's levels": {"on_each_member's_sign": {"agree": 2, "disagree": 0}, "on_each_pair's_order": {"agree": 1, "disagree": 0}, "mean_difference": 2.8, "mean_absolute_difference_as_percent_of_the_mean_size": 16.2, "mean_absolute_difference_in_changes_between_members_as_percent_of_their_mean_size": 18.2}}}, {"quantity": "the mean static electronic polarisability, in Å³", "methods_and_checks": ["ωB97M-V without its VV10 term, in PySCF, with all electrons in x2c-TZVPPall and diffuse functions. The polarisability is the electronic part alone, from the dipole in small static fields. The check that follows covers only the members that are marked as within it. On 16 measured polarisabilities (of hydrides, halides, three metallocenes and OsO4), ωB97M-V is off by a mean of 0.31 Å³ (3.6%), which passes the limit of 6% that was set beforehand, as do its trends."], "members": [{"member": "ZrF(NMe2)", "note": "The methods disagree on the spin of ZrF(NMe2): the singlet is lower in ωB97M-V, by up to 0.04 eV. The relaxed ZrF(NMe2) is taken as the triplet in every method.", "ωB97M-V": 17.1}, {"member": "Zr(NMe2)2", "note": "The methods disagree on the spin of Zr(NMe2)2: the triplet is lower in r²SCAN-D4, by up to 0.03 eV. The relaxed Zr(NMe2)2 is taken as the singlet in every method. In ωB97M-V, Zr(NMe2)2 is a mixture of spins (⟨S²⟩ is 0.52, against 0.00 for a pure singlet), and no energy is corrected for that.", "ωB97M-V": 23.5}]}]}